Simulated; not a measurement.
{"formula": "Y10Bi3Sb3", "space_group": "P-62m", "property": "relaxed structure and formation energy", "method": {"name": "r²SCAN+rVV10", "program": "our DFT code", "known_error": "On compounds with a large volume per atom in our tests, it missed measured formation enthalpies by 0.06 eV per atom and volumes by 1.7% on average. Its competing phases and elements may have used any of our builds. Put on one zero, their energies agreed within 0.13 meV per atom in nine of ten, but about one magnetic run in fifty ended in another state."}, "notes": ["A learned potential took the relaxation's first steps, and DFT finished it. No distortion of lower symmetry was looked for, except any that an order of spins or orbitals brings, so the crystal may be unstable against one.", "The values with spin–orbit coupling rest on a further run, with no atom moved and the spins started along c. All the others leave it out. In our tests on six compounds, our DFT code and VASP differed by 0.01 eV per atom on average in the coupling's effect on the formation energy.", "The hull is built from a list of measured and predicted phases of these elements, in the same method. Most of those were relaxed by a learned potential and then loosely by DFT, which in a few left the potential's cell as it was.", "In our tests the cohesive energies of 22 transition metals missed by 0.4 eV per atom on average, and a compound carries its elements' errors in proportion.", "Without spin–orbit coupling, which lowers free atoms of Tl, Pb, Bi and Po, the cohesive energy is too high.", "The states at the Fermi level are averaged over about 0.1 eV.", "A label such as Y1 counts that element's sites, in the structure's order.", "The formation energy is relative to hcp Y (ferromagnetic in r²SCAN+rVV10, unlike the real metal; the moments lower that metal by about 40 meV per Y atom), rhombohedral Bi and rhombohedral Sb.", "Our list of phases has no other structure of this formula, so none was compared."], "caution": "Some of these results are doubtful; see the notes after them.", "structure": {"cell": {"a": 9.037, "c": 6.338}, "sites": [["Y", "3f", 0.2468, 0, 0], ["Y", "3g", 0.7521, 0, 0.5], ["Y", "4h", "1/3", "2/3", 0.2539], ["Bi", "3f", 0.6112, 0, 0], ["Sb", "3g", 0.3863, 0, 0.5]], "relaxed_in": "r²SCAN+rVV10", "before_relaxation": {"source": "a calculated one from the Alexandria database", "space_group": "P-62m", "cell": {"a": 9.09, "c": 6.373}, "sites": [["Y", "3f", 0.2454, 0, 0], ["Y", "3g", 0.7537, 0, 0.5], ["Y", "4h", "1/3", "2/3", 0.2539], ["Bi", "3f", 0.6099, 0, 0], ["Sb", "3g", 0.3873, 0, 0.5]]}}, "values": {"formation_energy_eV_per_atom": -1.0, "energy_above_hull_meV_per_atom": 3, "cohesive_energy_eV_per_atom": 4.72, "band_gap_eV": 0.0, "states_at_fermi_level_per_eV_per_atom": 0.59, "unenhanced_sommerfeld_coefficient_mJ_per_K2_per_mol_of_atoms": 1.39, "density_g_per_cm3": 6.97, "volume_Å3_per_atom": 28.02, "magnetic_order": "ferromagnetic", "kind_of_order_is_decided_in_this_method": false, "net_moment_μB_per_formula_unit": 2.56, "formation_energy_with_spin_orbit_eV_per_atom": -0.985, "band_gap_with_spin_orbit_eV": 0.0, "states_at_fermi_level_with_spin_orbit_per_eV_per_atom": 0.59, "dimensions_of_bonding": 3, "is_polar": false, "nearest_neighbours_Å": {"Y–Sb": 3.06, "Y–Bi": 3.08, "Y–Y": 3.12}, "neighbours": {"Y1": "3 Bi (2 at 3.08 and 1 at 3.29 Å), 2 Sb at 3.41 Å and 10 Y (4 at 3.82, 2 at 3.86 and 4 at 3.88 Å)", "Y2": "3 Sb (2 at 3.06 and 1 at 3.31 Å), 2 Bi at 3.42 Å and 10 Y (4 at 3.80 and 6 at 3.88 Å)", "Y3": "8 Y (2 at 3.12 to 3.22 and 6 at 3.80 to 3.82 Å), 3 Sb at 3.21 Å and 3 Bi at 3.23 Å", "Bi": "9 Y at 3.08 to 3.42 Å", "Sb": "9 Y at 3.06 to 3.41 Å"}, "shortest_distances_of_other_pairs_Å": {"Bi–Sb": 3.76}, "lowest_mixture_of_other_formulas": [{"formula": "Y5Bi3", "space_group": "Pnma", "share_of_atoms": 0.5, "formation_energy_eV_per_atom": -0.889, "structure_is_from": "the Materials Project"}, {"formula": "Y5Sb3", "space_group": "P6_3/mcm", "share_of_atoms": 0.5, "formation_energy_eV_per_atom": -1.117, "structure_is_from": "the Materials Project"}], "energy_above_that_mixture_meV_per_atom": 3}, "notes_on_the_results": {"notes": ["The relaxed crystal is itself among the listed phases, one from Alexandria.", "The magnetic order is undecided, since the lowest states are too close to rank with confidence. DFT often gives a metal weak moments that the real one lacks, so this one's may not be real."]}, "run_times": {"relaxation_and_ground_state": ["The learned potential PET-MAD, first guess at the structure, which DFT may not use (16 atoms): 14 s on 4 vCPUs (AMD EPYC).", "Our DFT code, r²SCAN+rVV10 single point, 2 runs (16 atoms): 27 s (150 k-points, light settings) and 50 s (36 k-points, spin-polarised) on 4 vCPUs (AMD EPYC).", "Our DFT code, r²SCAN+rVV10 single point, 20 runs (spin-polarised): from 16 s (16 atoms, 150 k-points, light settings) to 2.6 min (32 atoms, 108 k-points, light settings) on 16 vCPUs (AMD EPYC), summing to 23 min.", "Our DFT code, r²SCAN+rVV10 relaxation (16 atoms, 96 k-points, spin-polarised, 5 steps): 37 s on 16 vCPUs (AMD EPYC).", "Our DFT code, r²SCAN+rVV10 single point with band energies (16 atoms, 288 k-points, bands at 78 k-points, spin-polarised): 73 s on 16 vCPUs (AMD EPYC).", "Our DFT code, r²SCAN+rVV10 single point with density of states (16 atoms, 80 k-points, 640-point k-mesh for the density of states, spin-polarised): 30 s on 16 vCPUs (AMD EPYC).", "Our DFT code, r²SCAN+rVV10+SOC single point with density of states (16 atoms, 80 k-points, 640-point k-mesh for the density of states): 1.8 min on 16 vCPUs (AMD EPYC).", "Together these used 7.4 vCPU-hours."]}}